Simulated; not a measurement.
{"step": "Ni(Me-amd)2* + H* → Ni(Me-amd)* + HMe-amd*", "abbreviations": {"HMe-amd": "N,N'-dimethylacetamidine, C4H10N2", "Me-amd": "N,N'-dimethylacetamidinate, C4H9N2"}, "face": "δ-Ni₂Si(100)", "about": "Part of a network of reactions for the thermal atomic layer deposition of Ni2Si on itself. The slab was cut from the crystal at rev-vdW-DF2's lattice (a = 5.016, b = 3.715, c = 7.040 Å), and is 6.9 Å thick, with its lowest 44% of atoms held and Ni outermost. In rev-vdW-DF2 it had the lowest surface energy, by only 1 to 3%, of 57 endings of 9 low-index faces that aren't polar, each in its smallest cell, at chemical potentials midway between those of the film's equilibria with its two neighbouring solids. In rev-vdW-DF2's tests of this slab with Cl, CO and an adatom, a finer k-mesh than the energies' moved an energy of adsorption by up to 0.007 eV (0.5%), a wider cell (where the site was the same) by 0.009 eV (0.7%), and more held layers by 0.07 eV (5.0%), where the percentages are of those energies' mean size. The film is taken to be this form of the crystal, though it may grow in another, or be amorphous.", "method": "Plane-wave PAW DFT in our DFT code. rev-vdW-DF2 made the structures and vibrations, from starts that learned potentials proposed, and r²SCAN+rVV10, optB88-vdW and RPBE are single points on those structures. optB88-vdW is close kin to rev-vdW-DF2, so their agreement shows little, and RPBE has no dispersion, so it binds large fragments too weakly. A star marks what is adsorbed. Each fragment is alone in its cell on a clean face, where a film that grows is crowded and rough. Energies are electronic, with no zero-point energy unless they say so. The slab is Ni72Si36, with its lowest 48 atoms held, in a cell of 1.57 nm² by 25 Å, with a dipole correction. Its k-mesh is 2×2 shifted for structures and 2×2 shifted for energies, which are extrapolated from a Gaussian smearing of 0.2 eV. Each energy had a search for lower electronic states. rev-vdW-DF2's also tested for a magnet, and the other methods have spin only where it found one. Wavenumbers are with the slab held still, so by the reduced mass the stretch of a bond to one of its atoms is too low, by up to about half where that atom is much the lighter. Reactants and products are each at their lowest found, and apart, from runs that aren't among those timed here. For a metal complex that any cycle doses, a whole silane, H2, O2, O3 and N2O, that is only among the forms in which it lands from the gas. Atoms count as bonded within 1.22 times the sum of their covalent radii plus 0.1 Å, and hollows of different stacking aren't told apart.", "search": "The learned potential PET-MAD began 64 scans, and refined the lowest. Another learned potential climbed from 32 copies of the lowest tops. A second search began from a low pose of Ni(Me-amd)2* that DFT had relaxed. DFT tried 5 of the lowest paths, and a lower one may exist. Moves between sites and conformers are taken to be faster than the step. One calculator jumped between all these structures, which is the likely cause of any warning on its trajectory's energy.", "known_errors": ["Against 15 barriers of small molecules on Ru, Rh, Ir and NiAl, derived from measurements (three are those of functionals that match molecular beams, one of them RPBE), the mean absolute error was 0.41 eV (46% of the mean size) in rev-vdW-DF2, 0.50 (55%) in r²SCAN+rVV10, 0.35 (39%) in optB88-vdW and 0.16 (18%) in RPBE. On average rev-vdW-DF2 put the 7 from the gas 0.56 eV (77%) too low, the 5 splittings on the surface 0.29 eV (31%) too low and the 3 recombinations 0.28 eV (22%) too high. In rev-vdW-DF2, 29 differences between them of over 0.2 eV (0.87 on average) were 58% off, and 86% had the right sign. So rev-vdW-DF2 missed our pass mark (0.2 eV and 25%, with differences under 50% off and 85% right in sign). RPBE met it. Trends between faces are barely tested. No measured case had a halogen, a precursor or a large ligand, or was on Mo or a silicide.", "In all 26 whole reactions that were checked against tabulated enthalpies (of metal halides, carbonyls and RuO₄), all four methods put the way from the gaseous precursor to the film too far uphill, by a mean 1.6 to 1.9 eV a molecule (47% to 57% of the mean size). Their spread doesn't show this error, and how it's shared among the steps is unknown.", "A random 162 steps were searched again on PET-MAD alone, about three times as hard and from another seed. In rev-vdW-DF2 its top was over 0.1 eV lower (about 14% of a typical barrier) in 24, and that much higher in 11. Only 10 of the lower ones were converged saddles that lead to the products, and those were at most 0.5 eV lower.", "As a test of the program alone, VASP made r²SCAN+rVV10 single points on the same structures for 1099 steps of smaller fragments without spin. Its barriers differed from our DFT code's by a mean 0.004 eV (0.6% of their mean size), and by at most 0.03."], "outcome": "The top is a saddle that was converged on DFT's forces, with a negative curvature along its mode. DFT relaxations from its two sides gave the structures before and after it. Those could stop at 0.05 eV/Å, so either may be a shelf and no true minimum. It's the highest point of a path of several stages, not all of which DFT followed.", "top_above_the_reactants_eV": {"rev-vdW-DF2": 0.89, "r²SCAN+rVV10": 0.89, "optB88-vdW": 0.88, "RPBE": 0.76, "range": "0.13 eV, 15% of their mean size (0.01 eV without RPBE)"}, "reaction_energy_eV": {"rev-vdW-DF2": -0.4, "r²SCAN+rVV10": -0.53, "optB88-vdW": -0.36, "RPBE": -0.63, "range": "0.27 eV, 56% of their mean size (0.17 eV without RPBE)", "signs": "agree"}, "rates": {"about": "By transition-state theory, at kT/h over the highest in free energy of the top and the two sides, with no tunnelling, diffusion or count of equivalent paths. Where two fragments meet, a constant is per site, and is to be multiplied by both coverages. The adsorbate's atoms vibrate harmonically on a rigid slab, with imaginary modes and those under 50 cm⁻¹ raised to that, which understates the entropy of what is loosely bound.", "°C": [200, 300, 400], "forward": {"rev-vdW-DF2_zero_point_change_to_the_top_eV": -0.05, "rev-vdW-DF2_prefactor_over_the_top_at_300_°C_per_s": "1.1e+13", "log10_rate_constant_per_s": {"rev-vdW-DF2": [4.0, 5.6, 6.8], "r²SCAN+rVV10": [4.0, 5.6, 6.8], "optB88-vdW": [4.1, 5.7, 6.8], "RPBE": [5.4, 6.8, 7.7], "range": [1.4, 1.2, 0.9], "range_without_RPBE": [0.1, 0.1, 0.0]}}, "backward": {"rev-vdW-DF2_zero_point_change_to_the_top_eV": -0.23, "rev-vdW-DF2_prefactor_over_the_top_at_300_°C_per_s": "1.1e+13", "log10_rate_constant_per_s": {"rev-vdW-DF2": [1.7, 3.7, 5.2], "r²SCAN+rVV10": [0.3, 2.6, 4.2], "optB88-vdW": [2.1, 4.1, 5.5], "RPBE": [0.6, 2.8, 4.4], "range": [1.8, 1.5, 1.3], "range_without_RPBE": [1.8, 1.5, 1.3]}}}, "in_rev-vdW-DF2": {"apart": {"Ni(Me-amd)2*": "Ni to 4 Ni and 1 Si; N to 1 Ni (×4)", "H*": "H to 2 Ni", "Ni(Me-amd)*": "Ni to 3 Ni and 2 Si; N to 1 Ni (×2)", "HMe-amd*": "N to 1 Ni (×2)"}, "along_the_path": {"before": {"eV_against_the_top_on_the_structures_mesh": -0.38, "parting_Ni1–N21_Å": 1.94, "forming_N27–H32_Å": 2.36, "bonded": "Ni to 2 Ni and 2 Si; N to 1 Ni (×3); H to 2 Ni and 1 Si"}, "top": {"eV_against_the_top_on_the_structures_mesh": 0.0, "parting_Ni1–N21_Å": 1.96, "forming_N27–H32_Å": 1.43, "bonded": "Ni to 3 Ni and 2 Si; N to 1 Ni (×3); H to 2 Ni"}, "after": {"eV_against_the_top_on_the_structures_mesh": -0.59, "parting_Ni1–N21_Å": 1.97, "forming_N27–H32_Å": 1.03, "bonded": "Ni to 2 Ni and 2 Si; N to 1 Ni (×3)"}}, "at_the_top": {"bonds_to_the_slab_Å": {"Ni1–Si(s)": [2.27, 2.35], "Ni1–Ni(s)": [2.49, 2.72, 2.78], "N6–Ni(s)": [1.99], "N12–Ni(s)": [1.93], "N27–Ni(s)": [2.06], "H32–Ni(s)": [1.7, 1.75]}, "own_bonds_Å": {"Ni1–N6": 2.11, "C2–N6": 1.48, "N6–C7": 1.39, "C7–C8": 1.51, "C7–N12": 1.31, "N12–C13": 1.47, "Ni1–N21": 1.96, "C17–N21": 1.46, "N21–C22": 1.31, "C22–C23": 1.51, "C22–N27": 1.37, "N27–C28": 1.47}, "bader_charge_e": -0.4, "bader_charges_e": {"Ni1": 0.28, "C2": 0.31, "N6": -1.04, "C7": 0.97, "C8": 0.02, "N12": -1.11, "C13": 0.32, "C17": 0.32, "N21": -1.11, "C22": 1.01, "C23": 0.01, "N27": -1.04, "C28": 0.32}, "work_function_eV": {"clean": 4.96, "with_it": 3.56}, "d_band_centre_of_the_bonded_atoms_when_clean_eV": -1.54, "largest_move_of_a_slab_atom_Å": 0.62, "wavenumbers_cm-1": "919i 46 50 74 81 90 97 103 111 120 128 139 151 156 166 175 190 201 221 239 258 266 283 286 325 353 361 374 380 438 514 521 541 557 610 615 770 801 801 947 960 994 1000 1006 1015 1052 1067 1073 1081 1104 1104 1107 1109 1133 1135 1138 1276 1329 1349 1349 1378 1381 1398 1405 1409 1418 1420 1427 1432 1435 1439 1440 1448 1448 1451 1466 1516 1531 2893 2898 2899 2901 2937 2940 2947 2961 2964 2965 2989 2995 3013 3018 3026 3035 3061 3063", "structure_Å": "Ni1 0.00 0.00 0.62; C2 -1.01 1.93 2.63; H3 -1.89 1.61 2.05; H4 -0.96 1.31 3.54; H5 -1.17 2.98 2.92; N6 0.19 1.75 1.78; C7 1.40 1.90 2.44; C8 1.40 2.65 3.75; H9 0.67 3.47 3.72; H10 1.11 1.99 4.59; H11 2.38 3.07 3.98; N12 2.51 1.43 1.93; C13 3.75 1.53 2.71; H14 4.48 0.82 2.30; H15 4.20 2.54 2.63; H16 3.60 1.28 3.77; C17 0.79 -1.65 2.88; H18 0.80 -1.34 3.94; H19 0.84 -2.76 2.84; H20 1.70 -1.26 2.40; N21 -0.38 -1.15 2.17; C22 -1.57 -1.34 2.69; C23 -1.73 -2.01 4.02; H24 -2.78 -2.23 4.25; H25 -1.32 -1.40 4.84; H26 -1.18 -2.97 4.02; N27 -2.68 -0.96 1.97; C28 -3.90 -0.62 2.71; H29 -4.57 -0.06 2.04; H30 -4.46 -1.51 3.06; H31 -3.66 0.02 3.57; H32 -3.09 -2.03 1.11; Ni(s) -0.66 -1.05 -1.79; Ni(s) 0.80 1.04 -1.49; Si(s) -1.49 0.99 -0.77; Si(s) 1.70 -0.97 -0.68; Ni(s) -0.12 2.72 0.07; Ni(s) 2.80 0.96 0.08; Ni(s) -2.63 -0.91 -0.08; Ni(s) -3.98 -3.07 0.02"}}, "notes": ["Whatever has over nine atoms other than H is in a wider cell than the rest. Each energy is taken against its own cell's clean slab."], "run_times": ["a search for a fragment's poses with the learned potential PET-MAD (139 atoms): 3,876 s on 16 vCPUs (AMD EPYC).", "a search for a step's saddles with the learned potential PET-MAD, 2 runs (140 atoms): 2,968 to 6,485 s each on 16 vCPUs (AMD EPYC).", "rev-vdW-DF2 search for a saddle and its ends in our DFT code, with the learned potential PET-MAD choosing the steps, 2 runs (140 atoms): 1,643 to 11,809 s each on 16 vCPUs (AMD EPYC).", "rev-vdW-DF2 relaxation of a slab in our DFT code (108 atoms): 70 s on 16 vCPUs (AMD EPYC).", "rev-vdW-DF2 single point on a slab in our DFT code, with a search for lower electronic states, 3 runs (108 to 140 atoms): 65 to 826 s each on 16 vCPUs (AMD EPYC, Intel Xeon).", "r²SCAN+rVV10 single point on a slab in our DFT code, with a search for lower electronic states, 2 runs (108 to 140 atoms): 272 to 448 s each on 16 vCPUs (AMD EPYC).", "optB88-vdW single point on a slab in our DFT code, with a search for lower electronic states, 2 runs (108 to 140 atoms): 60 to 76 s each on 16 vCPUs (AMD EPYC).", "RPBE single point on a slab in our DFT code, with a search for lower electronic states, 2 runs (108 to 140 atoms): 48 to 70 s each on 16 vCPUs (AMD EPYC).", "searches for saddles and their ends with a learned potential, and not DFT (140 atoms): 49 s on one shared H100.", "rev-vdW-DF2 relaxation of a held top in our DFT code, with the learned potential PET-MAD choosing the steps (140 atoms): 238 s on 16 vCPUs (AMD EPYC).", "rev-vdW-DF2 force constants of an adsorbate by finite differences in our DFT code, 6 runs (140 atoms): 891 to 2,079 s each on 16 vCPUs (AMD EPYC, Intel Xeon)."]}